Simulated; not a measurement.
{"formula": "PdAuBi4", "space_group": "P2_1/c", "property": "plasma frequency and Fermi velocity", "method": {"name": "r²SCAN+rVV10", "program": "The DFT code and BoltzTraP2 26.3.1", "known_error": "In our tests on 28 metals, its plasma frequencies missed the measured ones by 13% in the median and were mostly too high, most of all in the magnets Fe and FeSn, at 1.7 and 2.6 times the measured."}, "notes": ["BoltzTraP2 interpolated the bands from 1373 irreducible k-points. The sums over the Fermi surface are at 300 K, without spin–orbit coupling. The plasma frequency is Drude's, unscreened. All electrons are taken to have one mean free path λ, which isn't calculated. Correlations that make electrons heavier are left out."], "structure": {"cell": {"a": 6.831, "b": 6.836, "c": 6.833, "beta": 89.96}, "sites": [["Pd", "2a", 0, 0, 0], ["Au", "2d", 0.5, 0, 0.5], ["Bi", "4e", 0.1209, 0.133, 0.6335], ["Bi", "4e", 0.3639, 0.6253, 0.6243]], "relaxed_in": "r²SCAN+rVV10", "starting_structure": "a calculated one from the Alexandria database"}, "values": {"plasma_frequency_eV": 4.5, "rms_fermi_velocity_1e5_m_per_s": 6.52, "resistivity_times_mean_free_path_1e-16_ohm_m2": 16.7, "lowest_plasma_frequency_eV": 4.45, "highest_plasma_frequency_eV": 4.55, "resistivity_times_mean_free_path_along_best_axis_1e-16_ohm_m2": 16.4, "resistivity_times_mean_free_path_along_worst_axis_1e-16_ohm_m2": 16.9}, "ground_state": {"method": "r²SCAN+rVV10", "program": "dft", "energy_above_hull_meV_per_atom": 18, "magnetic_order": "none"}, "notes_on_the_results": {"notes": ["The plasma frequency is 4.55 eV along b, 4.48 at 5° from [101] and 4.45 at 5° from [10−1], with a root mean square of 4.50. On their own k-mesh, these sums have 0.48 states per eV and atom at the Fermi level.", "The resistivity times λ is 16.4 × 10⁻¹⁶ Ω m² along b, 16.8 at 5° from [101] and 16.9 at 5° from [10−1], with a harmonic mean of 16.7."]}, "run_times": {"this_property": ["r²SCAN+rVV10 single point with band energies, 7 runs (12 atoms, 128 k-points): from 22 s (bands at 320 k-points) to 94 s (bands at 1,373 k-points) on 16 vCPUs, summing to 5.6 min.", "BoltzTraP2, band interpolation and Boltzmann transport, 4 runs (12 atoms, 5 bands): from 5 s (78 irreducible k-points) to 12 s (1,373 irreducible k-points) on 4 vCPUs (AMD EPYC), summing to 27 s.", "Together these used 92 vCPU-minutes."]}}